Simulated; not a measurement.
{"formula": "Li(H2SeO3)(HSeO3)", "space_group": "Pc", "property": "relaxed structure and ground state", "method": {"name": "RPBE", "program": "dft", "in_general": "The crystal is relaxed with density functional theory in a plane-wave PAW code, using RPBE, a GGA functional, with spin. DFT starts from a learned potential's guess (PET-MAD or PET-OMat) where that lies near the starting structure, and from the starting structure too where the guess goes far. A few collinear magnetic orders are tried wherever a moment survives, and the relaxation keeps the starting symmetry unless such an order lowers it. All this is at 0 K, for perfectly ordered crystals, without zero-point energy, spin–orbit coupling, a Hubbard U or long-range dispersion forces."}, "values": {"volume_Å3_per_atom": 18.16, "density_g_per_cm3": 2.01, "formation_energy_eV_per_atom": -0.939, "band_gap_eV": 4.49, "least_direct_gap_eV": 4.52, "magnetic_order": "none"}, "structure": {"cell": {"a": 6.053, "b": 10.372, "c": 8.715, "beta": 127.21}, "sites": [["Li", "2a", 0, 0.1493, 0], ["H", "2a", 0.0431, 0.2433, 0.7271], ["H", "2a", 0.4771, 0.2982, 0.6604], ["H", "2a", 0.9827, 0.1779, 0.4462], ["Se", "2a", 0.3604, 0.0739, 0.8171], ["Se", "2a", 1.1056, 0.3541, 0.3451], ["O", "2a", 0.1225, 0.0348, 0.5819], ["O", "2a", 0.1521, 0.1932, 0.8466], ["O", "2a", 0.18, 0.2438, 0.2457], ["O", "2a", 0.5873, 0.1712, 0.8207], ["O", "2a", 0.9066, 0.2678, 0.4041], ["O", "2a", 0.4226, 0.6205, 0.0818]], "relaxed_in": "RPBE", "starting_structure": "a measured one, of the deuterated compound, from the Crystallography Open Database", "before_relaxation": {"space_group": "Pc", "cell": {"a": 5.447, "b": 7.903, "c": 7.148, "beta": 122.41}, "sites": [["Li", "2a", 0, 0.2433, 0], ["H", "2a", 0.0133, 0.3876, 0.6077], ["H", "2a", 0.4988, 0.2275, 0.5542], ["H", "2a", 0.9005, 0.1484, 0.3247], ["Se", "2a", 0.3295, 0.1008, 0.7674], ["Se", "2a", 0.6189, 0.3946, 0.2291], ["O", "2a", 0.0779, 0.0248, 0.519], ["O", "2a", 0.1717, 0.2737, 0.7975], ["O", "2a", 0.4168, 0.2912, 0.299], ["O", "2a", 0.5755, 0.2012, 0.7121], ["O", "2a", 0.8042, 0.2299, 0.1921], ["O", "2a", 0.9005, 0.4781, 0.4757]]}}, "measured": ["The calculation began from the structure of COD 2107041 (Liminga and Tellgren, Acta Crystallographica B 38, 1551, 1982)."], "notes_on_the_results": {"notes": ["Relaxed Li(H₂SeO₃)(HSeO₃): space group Pc, 24 atoms in the primitive cell, 18.16 Å³ per atom, 2.01 g/cm³", "Neighbours: Li has 4 O at 1.98 to 2.08 Å [LiO₄ tetrahedron, angles 103 to 115°]. H1 has 1 O at 0.98 Å, and faces 1 O at 2.42 Å (O–H···O 146°). H2 has 1 O at 1.01 Å, and faces 1 O at 1.73 Å (O–H···O 173°). H3 has 1 O at 1.01 Å, and faces 1 O at 1.76 Å (O–H···O 162°). Se1 and Se2 have 3 O at 1.65 to 1.89 Å. O1, O3 and O4 have 1 Se at 1.65 to 1.69 Å and 1 Li at 1.98 to 2.02 Å. O2 has 1 H at 0.98 Å, 1 Se at 1.89 Å and 1 Li at 2.08 Å. O5 and O6 have 1 H at 1.01 Å and 1 Se at 1.79 to 1.81 Å.", "The strongest bonds, judged by their lengths, form layers, and the shortest contact between those is H–Se at 4.26 Å.", "DFT ends in this structure from a learned potential's guess, which lay near the starting structure.", "Formation energy: −0.939 eV per atom, from bcc Li (space group Im-3m), H₂ molecules, trigonal Se (space group P3_121) and O₂ molecules.", "Magnetism: no moments survive from a start with parallel spins.", "Band gap (RPBE): 4.49 eV, indirect, from a point near k = (0.29, 0, −0.33) to the zone-boundary point k = (0.5, 0, 0). The least direct gap is 4.52 eV, at the zone-boundary point k = (0.5, 0, 0). Here k is in the reciprocal axes of the conventional cell."]}, "run_times": {"this_calculation": ["The learned potential PET-MAD, first guess at the structure, which DFT may not use (24 atoms): 11 s on 4 vCPUs (Intel Xeon).", "RPBE single point (24 atoms, 40 k-points, spin-polarised): 16 s on 4 vCPUs (AMD EPYC).", "RPBE relaxation, 3 runs (24 atoms): from 9 s (24 k-points, 2 steps) to 59 s (40 k-points, 27 steps) on 16 vCPUs, summing to 78 s.", "RPBE single point with band energies (24 atoms, 24 k-points, bands at 82 k-points): 13 s on 16 vCPUs (AMD EPYC).", "RPBE single point with band energies, 2 runs (24 atoms, 24 k-points): 12 s (bands at 10 k-points) and 17 s (bands at 26 k-points) on 4 vCPUs (AMD EPYC).", "Together these used 28 vCPU-minutes."]}}